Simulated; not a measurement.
{"formula": "RbBr", "space_group": "Fm-3m", "property": "lattice thermal conductivity", "of": {"temperature_K": 600}, "method": {"name": "the phonons' Boltzmann equation with three-phonon, four-phonon and isotope scattering, and wave-like tunnelling between branches, on forces from r²SCAN+rVV10", "program": "The DFT code, phono3py 4.13 and FourPhonon 1.3, with our own scripts for the force constants", "known_error": "In our tests near 300 K, some in PBEsol, crystals that were too anharmonic for this method or had imaginary modes came out at 0.3 to 4 times the measured value."}, "notes": ["Wavevectors q are in the reciprocal axes of the conventional cell.", "The remaining notes are on the crystal's structure and ground state.", "The gap of a halide in r²SCAN+rVV10 is typically 25 to 35% too narrow, by our tests."], "caution": "Some of these results are doubtful; see the notes after them.", "values": {"conductivity_W_per_m_K": null}, "structure": {"cell": {"a": 6.847}, "sites": [["Rb", "4a", 0, 0, 0], ["Br", "4b", 0.5, 0.5, 0.5]], "relaxed_in": "r²SCAN+rVV10", "starting_structure": "a measured one from the Crystallography Open Database"}, "measured": ["The measured thermal conductivity of the lattice is 3.8 W/(m K), at 300 K (quoted by Toher et al., arXiv:1407.7789, 2014).", "Defects scatter too, so a real sample's value tends to lie below a perfect crystal's."], "ground_state": {"method": "r²SCAN+rVV10", "program": "dft", "energy_above_hull_meV_per_atom": 0, "magnetic_order": "none"}, "notes_on_the_results": {"notes": ["The conductivity isn't settled, since in displacements as large as thermal motion's at 600 K the cubic forces are 46.1% of the harmonic ones, and we trust force constants of the lattice at rest only up to 30%. The fitted force constants give no imaginary phonon.", "Its phonons' widths are on average 10.9% of their frequencies, where we trust this perturbation theory only up to 8%. Without four-phonon scattering, whose calculated rates are unsure once they are so high, the mean width would be 3.4%. The solution itself came to 1.36 W/(m K), as a mean over directions. That and the figures below may be far off, and count as no values. In our tests, crystals that were too anharmonic mostly came out at 0.4 to 0.9 times their measured conductivities, but CuI at 4 times. The force constants were fitted to the forces in 72 randomly displaced supercells, with Born charges found by perturbation theory with r²SCAN.", "The heat capacity is 1.03 MJ/(m³ K). In displacements as large as classical thermal motion's, the cubic forces are 46% of the harmonic ones. The strongest bonds set that figure, which says little of a loosely held atom. Over all the modes, most of which carry little heat, the phonons' widths are on average 10.9% of their frequencies, and would be 3.4% without four-phonon scattering. Four-phonon collisions make 41% of the scattering of those that carry the heat.", "Half of the heat is carried by phonons below 44 cm⁻¹, and nine tenths below 77, in a spectrum that reaches 130. Half is carried by free paths of over 4.5 nm, in modes that hold 13% of the heat capacity. Half is carried by phonons that are faster than 1.9 km/s, and half by those that live longer than 2.2 ps. These medians follow whichever modes still carry the heat, so more scattering can raise them.", "By frequency, in steps of 10 cm⁻¹ from zero, the shares of the heat are 4, 8, 11, 19, 18, 14, 9, 7 and 5%, with 4% above 90. By branch, counted from the lowest at each wavevector, they are 34, 33, 25, 4, 2 and 2%.", "These are the 8 modes with the largest shares of the heat on this mesh of 9,261 wavevectors, each with its number of equivalent wavevectors, its frequency, speed and lifetime, and their joint share: branch 3 at q = (1/21, 1/21, 1/21), ×8, 10 cm⁻¹, 2.5 km/s, 47 ps, 1.8%; branch 2 at q = (1/7, 1/21, 1/21), ×24, 11 cm⁻¹, 2.1 km/s, 13 ps, 0.8%; branch 1 at q = (5/21, 1/7, 1/21), ×48, 16 cm⁻¹, 1.8 km/s, 9.9 ps, 0.8%; branch 1 at q = (2/21, 2/21, 0), ×12, 7 cm⁻¹, 1.0 km/s, 79 ps, 0.7%; branch 1 at q = (1/7, 1/7, 1/21), ×24, 13 cm⁻¹, 2.1 km/s, 9.7 ps, 0.5%; branch 1 at q = (1/3, 5/21, 1/21), ×48, 22 cm⁻¹, 1.5 km/s, 10 ps, 0.5%; branch 2 at q = (2/21, 0, 0), ×6, 5 cm⁻¹, 1.0 km/s, 110 ps, 0.5%; branch 1 at q = (2/21, 0, 0), ×6, 5 cm⁻¹, 1.0 km/s, 110 ps, 0.5%. The modes nearest Γ also stand for the longer waves that the mesh misses, so their shares, and those of the lowest frequencies, depend on the mesh. The four-phonon rates are sampled at random, so the lifetime and share of a mode that is scattered mostly that way can be far off.", "It would be 140% higher without four-phonon scattering, the same with one isotope of each element, and 6% lower by relaxation times, which treat every collision as resisting the flow. The rise without four-phonon scattering is more than those collisions' share suggests, partly since it rests on modes with little other scattering, which are sampled coarsely. Tunnelling between modes gives 7% of it, or 0.10 W/(m K), which is left out of the shares of the heat above. In grains of 100 nm, whose walls scatter every phonon, it is 1.26 W/(m K), or 93% as much. Of the heat in those grains, tunnelling aside, half is carried below 45 cm⁻¹ and nine tenths below 78, and the lowest three branches carry 91%. Tunnelling isn't calculated again for the mean values without four-phonon scattering, with one isotope of each element and in grains, but is held at 0.10 W/(m K).", "By the fitted force constants, the lowest optical mode at Γ is 96 cm⁻¹, with 52% of its kinetic energy on Br and 48% on Rb; and the lowest mode of the waves that double the cell, at X, is 30 cm⁻¹, moving the atoms mostly across the wavevector, with 50% of its kinetic energy on Rb and 50% on Br. Under 40 cm⁻¹ the fit can be off by tens of cm⁻¹, and can hide a weak instability.", "At 600 K its phonons are strongly damped. Heat then also shifts their frequencies, which is left out, and can change the value by a third or more.", "A separate calculation of its harmonic spectrum, by frozen waves, found no imaginary mode at its own wavevectors."]}, "run_times": {"this_property": ["Drawing of randomly displaced supercells: 1 s on 4 vCPUs (Intel Xeon).", "r²SCAN+rVV10 single point, 68 runs: from 7 s (18 atoms, 4 k-points) to 20 s (32 atoms, 4 k-points) on 4 vCPUs (AMD EPYC), summing to 16 min.", "r²SCAN+rVV10 single point, 8 runs: from 8 s (28 atoms, 6 k-points) to 12 s (32 atoms, 6 k-points) on 16 vCPUs (AMD EPYC), summing to 75 s.", "r²SCAN DFPT permittivity and Born charges with their ground state (2 atoms, 5×5×5 k-mesh, further k-points of its own for the field's response): 8 s on 4 vCPUs (AMD EPYC).", "phono3py and FourPhonon, phonon Boltzmann transport with three-phonon scattering and randomly sampled four-phonon processes, after a fit of force constants to given forces (2 atoms, 9,261 three-phonon q-points): 2.8 min on 16 vCPUs (AMD EPYC).", "Together these used 2.1 vCPU-hours."]}}